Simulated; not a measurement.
{"formula": "Ca(HF2)2", "space_group": "Fddd", "property": "relaxed structure and formation energy", "method": {"name": "r²SCAN", "program": "dft", "known_error": "On oxides and halides in our tests, it missed measured formation enthalpies by 0.07 eV per atom and volumes by 1% on average. Its competing phases and elements may have used any of our builds. Put on one zero, their energies agreed within 0.13 meV per atom in nine of ten, but about one magnetic run in fifty ended in another state."}, "notes": ["A learned potential took the relaxation's first steps, and DFT finished it. No distortion of lower symmetry was looked for, except any that an order of spins or orbitals brings, so the crystal may be unstable against one.", "The hull is built from a list of measured and predicted phases of these elements, in the same method. Most of those were relaxed by a learned potential and then loosely by DFT, which in a few left the potential's cell as it was.", "The formation energy leaves out zero-point energy, which matters with so much hydrogen.", "The formation energy is relative to fcc Ca, H₂ molecules and F₂ molecules.", "Our list of phases has no other structure of this formula, so none was compared.", "The gap of a halide in r²SCAN is typically 25 to 35% too narrow, by our tests."], "values": {"formation_energy_eV_per_atom": -2.798, "energy_above_hull_meV_per_atom": 0, "cohesive_energy_eV_per_atom": 4.27, "band_gap_eV": 8.67, "gap_is_direct": true, "least_direct_gap_eV": 8.67, "density_g_per_cm3": 2.66, "volume_Å3_per_atom": 10.52, "magnetic_order": "none", "dimensions_of_bonding": 3, "is_polar": false, "nearest_neighbours_Å": {"H–F": 1.14, "Ca–F": 2.34}, "neighbours": {"Ca": "8 F (4 at 2.34 and 4 at 2.36 Å) [CaF₈ square antiprism]", "H": "2 F at 1.14 Å (178° apart)", "F": "1 H at 1.14 Å and 2 Ca at 2.34 and 2.36 Å (Ca–F–Ca 112°)"}, "shortest_distances_of_other_pairs_Å": {"Ca–Ca": 3.9}, "lowest_mixture_of_other_formulas": [{"formula": "CaHF3", "space_group": "P2_1/c", "share_of_atoms": 0.714, "formation_energy_eV_per_atom": -3.206, "structure_is_from": "Alexandria"}, {"formula": "HF", "space_group": "Cmc2_1", "share_of_atoms": 0.286, "formation_energy_eV_per_atom": -1.647, "structure_is_from": "our own calculations"}], "energy_above_that_mixture_meV_per_atom": -38}, "measured": ["Measured on CaF2(HF)2 (phase not stated): density 2.613 g/cm³."], "structure": {"origin_choice": 2, "cell": {"a": 5.543, "b": 10.102, "c": 10.517}, "sites": [["Ca", "8a", 0.125, 0.125, 0.125], ["H", "16g", 0.125, 0.125, 0.5053], ["F", "32h", 0.0359, 0.3054, 0.9932]], "relaxed_in": "r²SCAN", "before_relaxation": {"source": "a calculated one from the Materials Project", "space_group": "Fddd", "origin_choice": 2, "cell": {"a": 5.555, "b": 10.077, "c": 10.532}, "sites": [["Ca", "8a", 0.125, 0.125, 0.125], ["H", "16g", 0.125, 0.125, 0.5057], ["F", "32h", 0.0367, 0.3057, 0.993]]}}, "notes_on_the_results": {"notes": ["Through its 8 F, Ca shares edges with 4 Ca.", "The relaxed crystal is itself among the listed phases, one from the Materials Project, and the Materials Project or the COD lists a sample in its space group.", "No moments survive from a start with parallel spins.", "The band gap is direct, at Γ."]}, "run_times": {"relaxation_and_ground_state": ["r²SCAN single point, 2 runs (14 atoms): 8 s (4×4×4 k-mesh, spin-polarised) and 8 s (256 k-points) on 4 vCPUs (AMD EPYC).", "r²SCAN relaxation (14 atoms, 4×4×4 k-mesh, 6 steps): 9 s on 4 vCPUs (AMD EPYC).", "r²SCAN single point with band energies, 2 runs (14 atoms, 4×4×4 k-mesh): 6 s (bands at 4 k-points) and 9 s (bands at 77 k-points) on 4 vCPUs (AMD EPYC).", "Together these used 2.7 vCPU-minutes."]}}